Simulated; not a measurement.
{"formula": "K2U3WO12", "space_group": "P-1", "property": "relaxed structure and formation energy", "method": {"name": "r²SCAN+U (U = 1 eV on uranium and 3 eV on W)", "program": "dft", "known_error": "On oxides and halides of Ce and uranium in our tests, it missed measured formation enthalpies by 0.04 eV per atom on average."}, "notes": ["A learned potential took the relaxation's first steps, and DFT finished it. No distortion of lower symmetry was looked for, except any that an order of spins or orbitals brings, so the crystal may be unstable against one.", "The values with spin–orbit coupling rest on a further run, with no atom moved and the spins started along c. All the others leave it out.", "The hull is built from a list of measured and predicted phases of these elements, in the same method. Most of those were relaxed by a learned potential and then loosely by DFT, which in a few left the potential's cell as it was.", "The energies of the metals with a U, and of O₂, F₂ and Cl₂, each have a shift that is fitted to measured formation enthalpies.", "A label such as U1 counts that element's sites, in the structure's order.", "The formation energy is relative to bcc K, uranium's fitted energy, W's fitted energy and O₂'s fitted energy.", "Our list of phases has no other structure of this formula, so none was compared.", "The moments on uranium are the spins alone, without the orbital moment, which opposes the spin and is usually as large or larger. The real moments on uranium, and their order, may be quite different, or they may vanish.", "Uranium has no stable isotope, so this crystal is radioactive.", "The formation energy isn't corrected for spin–orbit coupling.", "In our tests on UO₂, CeO₂ and CeF₃, the gap in r²SCAN+U was about 1 to 3 eV too narrow (against the measured gaps in Chen and Kaltsoyannis, J. Phys. Chem. C 126, 11426, 2022; Lukens et al., Chemical Science, 2023; and Itoh et al., Journal of Luminescence, 2009).", "With spin–orbit coupling a gap in r²SCAN+U is usually too narrow, so it needn't be nearer the real one than the gap without.", "r²SCAN+U can choose the wrong magnetic order, or give one to a crystal that really has none.", "With a U, an order of the d orbitals can distort a crystal far more than it really does."], "caution": "Some of these results are doubtful; see the notes after them.", "structure": {"cell": {"a": 7.705, "b": 7.716, "c": 7.73, "alpha": 61.49, "beta": 62.03, "gamma": 61.12}, "sites": [["K", "2i", 0.1853, 0.4663, 0.6899], ["U", "1a", 0, 0, 0], ["U", "1e", 0.5, 0.5, 0], ["U", "1f", 0.5, 0, 0.5], ["W", "1d", 0.5, 0, 0], ["O", "2i", 0.176, 0.6791, 0.0636], ["O", "2i", 0.1961, 0.0765, 0.6731], ["O", "2i", 0.2111, 0.0641, 0.0499], ["O", "2i", 0.4426, 0.2907, 0.9401], ["O", "2i", 0.4453, 0.3138, 0.3263], ["O", "2i", 0.4487, 0.9411, 0.286]], "relaxed_in": "r²SCAN+U (U = 1 eV on uranium and 3 eV on W)", "before_relaxation": {"source": "a calculated one from the Alexandria database", "space_group": "R-3m", "cell": {"a": 7.862, "c": 18.825}, "sites": [["K", "6c", 0, 0, 0.3857], ["U", "9d", 0.5, 0, 0.5], ["W", "3a", 0, 0, 0], ["O", "18h", 0.1179, 0.8821, 0.9416], ["O", "18h", 0.13, 0.87, 0.1924]]}}, "values": {"formation_energy_eV_per_atom": -2.92, "energy_above_hull_meV_per_atom": 77, "band_gap_eV": 1.53, "gap_is_direct": true, "least_direct_gap_eV": 1.53, "density_g_per_cm3": 5.77, "volume_Å3_per_atom": 18.68, "magnetic_order": "ferrimagnetic", "kind_of_order_is_decided_in_this_method": true, "net_moment_μB_per_formula_unit": 0.0, "band_gap_with_spin_orbit_eV": 1.2, "dimensions_of_bonding": 3, "is_polar": false, "nearest_neighbours_Å": {"W–O": 1.91, "U–O": 2.02, "K–O": 2.83}, "neighbours": {"K": "6 O at 2.83 to 3.04 Å", "U1 and U2": "6 O at 2.10 to 2.21 Å [UO₆ octahedron, angles 84 to 96°]", "U3": "6 O (2 at 2.02, 2 at 2.07 and 2 at 2.15 Å) [UO₆ octahedron, angles 85 to 95°]", "W": "6 O (4 at 1.91 and 2 at 1.92 Å) [WO₆ octahedron]", "O1, O2 and O5": "2 U at 2.02 to 2.21 Å (135 to 140° apart) and 1 K at 2.94 to 3.03 Å", "O3, O4 and O6": "1 W at 1.91 to 1.92 Å, 1 U at 2.14 to 2.15 Å and 1 K at 2.83 to 3.04 Å"}, "shortest_distances_of_other_pairs_Å": {"K–W": 3.66, "K–U": 3.77, "U–W": 3.85, "U–U": 3.92}, "lowest_mixture_of_other_formulas": [{"formula": "K2U4O11", "space_group": "R-3c", "share_of_atoms": 0.36, "formation_energy_eV_per_atom": -3.32, "structure_is_by_analogy": true}, {"formula": "K2UW2O10", "space_group": "Pnma", "share_of_atoms": 0.318, "formation_energy_eV_per_atom": -2.576, "structure_is_from": "the Materials Project"}, {"formula": "K2U2WO10", "space_group": "P2_1/c", "share_of_atoms": 0.198, "formation_energy_eV_per_atom": -2.83, "structure_is_from": "the Materials Project"}, {"formula": "U13O34", "space_group": "Amm2", "share_of_atoms": 0.124, "formation_energy_eV_per_atom": -3.41, "structure_is_from": "the Materials Project"}], "energy_above_that_mixture_meV_per_atom": 77}, "notes_on_the_results": {"notes": ["The crystal's relaxation moved far from the starting structure.", "The crystal's relaxation began in space group R-3m with 18 atoms in the primitive cell, and didn't keep that symmetry.", "Through its 6 O, each U shares corners with 4 U (U–O–U 135 to 140°) and 2 W. Through its 6 O, W shares corners with 6 U. That count leaves out K.", "Its opposed U moments are equal, as in an antiferromagnet, and it counts as ferrimagnetic only because no symmetry relates their sites.", "Occupations of the f and d shells' natural orbitals, out of 1 for each spin, with U = 1 eV on uranium and 3 eV on W: U3, 0.33, 0.29, 0.23, 0.15, 0.13, 0.12, 0.00 in both spins; U1, majority 0.99, 0.26, 0.22, 0.18, 0.09, 0.08, 0.07 and minority 0.19, 0.17, 0.14, 0.09, 0.07 × 2, 0.00; U2, majority 0.99, 0.24, 0.21, 0.20, 0.08, 0.07 × 2 and minority 0.18, 0.17, 0.16, 0.08, 0.07 × 2, 0.00; W, 0.40 × 2, 0.33, 0.32 × 2 in both spins. These 5f orbitals are found without spin–orbit coupling, which would mix them, so the real states are combinations of them.", "The electrons with a U may settle in several states, and this is the lowest that a search found in this cell. The orbitals with a U have less symmetry than the starting structure, and the atoms were free to follow.", "The band gap is direct, at the zone-boundary point k = (0.5, 0.5, 0). Both edges of the gap belong to the spin of the positive moments. The conduction bands are as low at the zone-boundary point k = (0.5, 0, 0.5), to within 0.01 eV. Here k is in the reciprocal axes of the conventional cell."]}, "run_times": {"relaxation_and_ground_state": ["The learned potential PET-OMat, first guess at the structure, which DFT may not use (18 atoms): 10 s on 4 vCPUs (AMD EPYC).", "r²SCAN+U single point, 4 runs (18 atoms, 3×3×3 k-mesh): from 29 s to 80 s (both of those: spin-polarised) on 4 vCPUs (Intel Xeon), summing to 3.8 min.", "r²SCAN+U single point, 18 runs (spin-polarised): from 17 s (18 atoms, 3×3×3 k-mesh, light settings) to 7.1 min (36 atoms, 72 k-points) on 16 vCPUs, summing to 22 min.", "r²SCAN+U search for the lowest filling of the orbitals, 3 runs (18 atoms, spin-polarised, light settings): from 34 s (12 k-points) to 4.4 min (2×2×2 k-mesh) on 4 vCPUs (Intel Xeon), summing to 7.7 min.", "r²SCAN+U relaxation, 2 runs (18 atoms, spin-polarised): 4.8 min (4×4×4 k-mesh, 18 steps) and 6.3 min (60 k-points, 15 steps) on 16 vCPUs.", "r²SCAN+U single point with band energies, 3 runs (18 atoms, spin-polarised): from 37 s (3×3×3 k-mesh, bands at 18 k-points) to 2.8 min (144 k-points, bands at 52 k-points) on 16 vCPUs (Intel Xeon), summing to 5.8 min.", "r²SCAN+U+SOC single point with band energies, 2 runs (18 atoms, 3×3×3 k-mesh): 4.1 min (bands at 18 k-points) and 12 min (with a search for the band edges over many further k-points) on 16 vCPUs (Intel Xeon).", "Together these used 16 vCPU-hours."]}}